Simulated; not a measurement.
{"formula": "CoAs3", "space_group": "Im-3", "property": "the elastic constants, and the bulk, shear and Young's moduli", "method": {"name": "small strains, starting from the crystal as relaxed in vdW-DF3-opt2", "program": "VASP 6.6.1", "run_in": "vdW-DF3-opt2", "as_run": ["VASP strained the relaxed crystal, in vdW-DF3-opt2."], "in_general": "The cell is strained slightly along each independent direction, its atoms are relaxed, and the elastic constants are read from the stresses, in the ground state's own method and magnetic order. The moduli are Hill's means for a dense polycrystal at 0 K. They say how a perfect crystal gives at first, and nothing of when it yields or breaks. Our DFT code, VASP or ABINIT gives the forces and stresses, and our own scripts fit the constants to them. Outside our DFT code they also relax the atoms, and they correct VASP's stress for its cutoff."}, "notes": ["VASP strained the relaxed crystal, in vdW-DF3-opt2."], "structure": {"cell": {"a": 8.224}, "sites": [["Co", "8c", 0.25, 0.25, 0.25], ["As", "24g", 0, 0.1517, 0.3408]], "relaxed_in": "vdW-DF3-opt2", "starting_structure": "a measured one from the Crystallography Open Database"}, "values": {"bulk_modulus_in_GPa": 118, "shear_modulus_in_GPa": 87, "Young's_modulus_in_GPa": 209}, "notes_on_the_results": {"notes": ["Elastic constants in GPa (atoms relaxed under strains of about 2%): C₁₁ = 252, C₁₂ = 51.2, C₄₄ = 78.7.", "A polycrystal, by Hill's mean: bulk modulus 118 GPa, shear modulus 86.7 GPa, Young's modulus 209 GPa, Poisson's ratio 0.21."]}, "run_times": {"this_calculation": ["The learned potential PET-OMat, finite-difference Hessian to precondition DFT's relaxation, 2 runs (16 atoms): 8 to 9 s each on 4 vCPUs (AMD EPYC).", "VASP, vdW-DF3-opt2 relaxation in a fixed cell for the elastic constants, 2 runs (16 atoms, 8×8×8 k-mesh, 3 steps): 21 to 27 min each on 32 vCPUs.", "Together these used 26 vCPU-hours."]}}